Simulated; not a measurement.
{"formula": "WMo", "space_group": "Fd-3m", "property": "dilute substitutional solute", "of": {"solute": "Sr"}, "method": {"name": "r²SCAN supercell, relaxed in a fixed cell and corrected for its strain", "program": "dft", "known_error": "In pure non-magnetic metals, plain r²SCAN missed 22 measured heats of solution by 0.13 eV on average and up to 0.5, 32 changes of volume by 0.6 Å³ and up to 3.8, with transition metals' the worst, and 18 bindings with a vacancy by 0.07 eV and up to 0.2, and all three heats at saturation were 0.3 to 0.7 eV too high; no compound was checked."}, "notes": ["One atom of Sr took the place of one of Mo or W in a supercell of 64 atoms that repeats every 10.9 Å, and the atoms were relaxed in the fixed cell. Each of two unlike sites was calculated.", "No site between the atoms was calculated. Each relaxation kept its starting symmetry, so a lower form with less would have been missed. Zero-point motion and the entropy of vibrations are left out.", "The values leave out spin–orbit coupling."], "structure": {"origin_choice": 2, "cell": {"a": 6.32}, "sites": [["W", "8a", 0.125, 0.125, 0.125], ["Mo", "8b", 0.375, 0.375, 0.375]], "relaxed_in": "r²SCAN", "starting_structure": "an ordered model of a disordered alloy, made by putting other elements into a structure from the Materials Project or the Crystallography Open Database and relaxing it with the learned potential PET-OMat"}, "values": {"replaces": "Mo", "heat_of_solution_from_its_element_eV": 5.5, "chemical_potential_of_the_replaced_atom_for_that_heat_from_its_element_eV": 0.0, "heat_of_solution_at_saturation_eV": 5.5, "change_of_volume_Å3_per_solute_atom": 8.4, "strongest_binding_with_a_neighbouring_vacancy_eV": 1.3, "that_vacancy_is_of": "W"}, "ground_state": {"method": "r²SCAN", "program": "dft", "energy_above_hull_meV_per_atom": 7, "magnetic_order": "none"}, "notes_on_the_results": {"notes": ["Its heat of solution on Mo is 5.50 eV, counted from fcc Sr (space group Fm-3m, ferromagnetic in r²SCAN, unlike the real metal; the moments lower it by about 8 meV per atom). That is for the growth of the host that favours the solute most, with a chemical potential, counted from the element at 0 K, of 0.00 eV for Mo, in equilibrium with solid W₇Mo from Alexandria. It would be 5.68 eV on W, in the growth that favours each. None of the compounds of Sr that were calculated would form first in that growth, so the heat at saturation is the same. The higher that is, the less dissolves.", "Relaxing moves the nearest atoms: 10 W by 0.06 Å outwards on average; 4 Mo by 0.07 Å outwards on average. By the cell's stress and the host's bulk modulus, each atom of Sr would swell the crystal by 8.4 Å³, or 53% of a mean atom's volume. For the fixed cell's strain, 0.04 eV has been taken off its energy there. No moment was put on the solute.", "Its binding energy with a vacancy of W at 2.74 Å is 1.30 eV, so they attract. There the Sr, which is on Mo, moves 0.76 Å towards the empty site, which is 28% of the way. With other neighbours it is 1.05 eV for Mo at 2.74 Å and 0.03 eV for W at 3.16 Å. Each is counted from the solute and the vacancy in cells of their own, with every cell corrected for its strain. A lone vacancy takes 3.27 eV on Mo and 3.37 eV on W, in the growth for which the heat of solution is given.", "The remaining notes are on the crystal's structure and ground state.", "The crystal lies 7 meV per atom above another structure of this formula, one from OQMD in space group Pm-3m."]}, "run_times": {"this_property": ["Choice of a supercell: 4 s on 16 vCPUs (AMD EPYC).", "r²SCAN single point, 3 runs (4 atoms, 3,456 k-points): 6 to 9 s each on 4 vCPUs (AMD EPYC), summing to 24 s.", "r²SCAN single point, 14 runs: from 58 s (64 atoms, 3×3×3 k-mesh, spin-polarised) to 4.7 min (63 atoms, 6×6×6 k-mesh) on 16 vCPUs (AMD EPYC), summing to 29 min.", "r²SCAN relaxation in a fixed cell, 14 runs (3×3×3 k-mesh): from 29 s (64 atoms, 3 steps) to 2.2 min (63 atoms, 7 steps) on 16 vCPUs (AMD EPYC), summing to 14 min.", "Together these used 12 vCPU-hours.", "Its runs, timed or not, include those on the perfect crystal, but not any shared ones behind its elements' energies and its competing phases."]}}